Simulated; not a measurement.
{"formula": "LuPtIn", "space_group": "P-62m", "property": "plasma frequency and Fermi velocity", "method": {"name": "r²SCAN", "program": "The DFT code and BoltzTraP2 26.3.1", "known_error": "In our tests on 28 metals, its plasma frequencies missed the measured ones by 13% in the median and were mostly too high, most of all in the magnets Fe and FeSn, at 1.7 and 2.6 times the measured."}, "notes": ["BoltzTraP2 interpolated the bands from 594 irreducible k-points. The sums over the Fermi surface are at 300 K, without spin–orbit coupling. The plasma frequency is Drude's, unscreened. All electrons are taken to have one mean free path λ, which isn't calculated. Correlations that make electrons heavier are left out."], "values": {"plasma_frequency_eV": 4.11, "rms_fermi_velocity_1e5_m_per_s": 4.47, "resistivity_times_mean_free_path_1e-16_ohm_m2": 15.1, "lowest_plasma_frequency_eV": 3.31, "highest_plasma_frequency_eV": 5.36, "resistivity_times_mean_free_path_along_best_axis_1e-16_ohm_m2": 9.15, "resistivity_times_mean_free_path_along_worst_axis_1e-16_ohm_m2": 22.4}, "structure": {"cell": {"a": 7.573, "c": 3.762}, "sites": [["Lu", "3f", 0.404, 0, 0], ["Pt", "1a", 0, 0, 0], ["Pt", "2d", "1/3", "2/3", 0.5], ["In", "3g", 0.7365, 0, 0.5]], "relaxed_in": "r²SCAN", "starting_structure": "a calculated one from the Materials Project"}, "ground_state": {"method": "r²SCAN", "program": "dft", "energy_above_hull_meV_per_atom": 0, "magnetic_order": "none"}, "notes_on_the_results": {"notes": ["The plasma frequency is 3.31 eV in the ab plane and 5.36 along c, with a root mean square of 4.11. On their own k-mesh, these sums have 0.67 states per eV and atom at the Fermi level.", "The resistivity times λ is 22.4 × 10⁻¹⁶ Ω m² in the ab plane and 9.15 along c, with a harmonic mean of 15.1."]}, "run_times": {"this_property": ["r²SCAN single point with band energies (9 atoms, 297 k-points, bands at 49 k-points): 28 s on 4 vCPUs (AMD EPYC).", "r²SCAN single point with band energies, 6 runs (9 atoms, 297 k-points): from 15 s (bands at 120 k-points) to 41 s (bands at 594 k-points) on 16 vCPUs (AMD EPYC), summing to 2.7 min.", "BoltzTraP2, band interpolation and Boltzmann transport, 4 runs (9 atoms, 6 bands): from 6 s (120 irreducible k-points) to 11 s (594 irreducible k-points) on 4 vCPUs (AMD EPYC), summing to 34 s.", "Together these used 47 vCPU-minutes."]}}